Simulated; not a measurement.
{"subject": "A step of wet etching: the Si–C bond of SiF₃–CH₂SiH₃, attacked in water by OH⁻ with N(CH₃)₄⁺, with 3 further water molecules", "context": "The cluster is a free molecule that stands for one site of SiC or SiCO, with no lattice to hold it. The etchant is met in concentrated TMAH. Clusters and etchants are crossed systematically, so this needn't be a workable etch, and one step's rate isn't a film's etch rate.", "cluster_smiles": "F[Si:1](F)(F)[CH2:2][SiH3]", "etchant_smiles": "[OH-:3].C[N+](C)(C)C", "numbered_atoms": "1 is the centre, 2 leaves it, and 3 or an atom like it attacks. Protons on N, O, S and halogens are free to move, so the names are of the starting forms.", "total_charge": 0, "method": {"search": "A learned potential (OrbMol-v2), with a correction for the solvent that we fitted to DFT, searched at random for the complexes, intermediates and saddles, with protons passing directly or by way of the other molecules. It kept only paths on which the named etchant breaks the named bond, though a water may bind the centre too, and which leave the cluster's other bonds whole. So an attack by another of the molecules, on another bond or on a capping group may be faster. Most of that search ran on a quicker network that we taught to copy the potential, which then refined the lowest. All structures are closed shells, so no path by way of radicals, or of the solid's own electrons and holes, was searched.", "structures_and_vibrations": "B3LYP-D4 in PySCF, in a C-PCM continuum of water with SMD's radii (but at least 2 Å for metals), then converged the lowest candidates, followed each saddle downhill to both its ends by relaxations in short steps, and gave the vibrations, by differences of its forces. Its basis is def2-SVP on H to F, and def2-TZVP on heavier atoms without the main groups' f functions, with diffuse functions on N, chalcogens and halogens. Every structure, vibration and energy here is from DFT or beyond. ", "energies": "Final energies are single points by PySCF, in the def2-TZVPD basis with density fitting, in SMD's continuum of water at 25 °C, with SMD18's radii for Br and I and at least 2 Å for each metal. Elements past Kr have def2's scalar-relativistic core potentials, and there is no other relativity, no spin–orbit coupling and no counterpoise correction. The second continuum is C-PCM, with 1.2 times the van der Waals radii (1.32 Å for H, and at least 2.4 Å for metals) and no surface tensions. The values in a vacuum are on the same structures. There most ions with two or more negative charges don't bind their last electrons, which only the basis holds in. CCSD(T) is a composite estimate of its basis limit in a vacuum, with ωB97M-V's solvation energy added: Hartree–Fock in quadruple zeta, MP2's correlation extrapolated from triple and quadruple zeta (both by PySCF), and Psi4's DLPNO-CCSD(T) less its local MP2 in triple zeta, with its normal cut-offs, but for a tight one on pairs and looser ones on triples. The bases are jun-cc-pV(n+d)Z for H, B to F and Al to Cl, cc-pwCVnZ for the d block, and aug-cc-pwCVnZ less its highest diffuse shell for the heavier p block, with core potentials from Cu on. The d block's outer cores and the heavier p block's d shells are correlated, and other cores are frozen. On 14 small reactions of ours, the local approximation was 0.014 eV (0.6% of their mean size) from canonical CCSD(T) on average, and at most 0.04 eV (3%), and bound every complex a little too weakly.", "charges_and_bond_orders": "Charges, Wiberg's bond orders (both in intrinsic atomic orbitals) and frontier levels are ωB97M-V's in SMD. Atoms are numbered by their lines in that point's own structure, and angles are in degrees.", "free_energies": "A free energy adds to each method's energy the zero-point and thermal terms of a rigid rotor and harmonic oscillator, with Grimme's free-rotor entropy for soft modes, at 1 mol/L. Each state is the lowest arrangement that was found for it, with no symmetry number or entropy of conformers, so values are for one bond. Changes of conformer and of hydrogen bonds, the moves of protons away from an intermediate's centre or within the reactants' and products' complexes, and a metal's uptake of water are all taken to be fast.", "barriers_and_rates": "The barrier is the largest rise in free energy along the path, from the separate reactants, their complex, or any intermediate that is reached before that rise's top. B3LYP-D4, with estimated thermal terms, judges which minima off the path are so reached. But where such a minimum seemed deep enough to raise the barrier, and its way in lay within about 30 kJ/mol of that top, ωB97M-V at 25 °C settles it for all methods. Every method's barrier is along the path that is lowest by ωB97M-V, which needn't be its own lowest. Rates are Eyring's, with no tunnelling or recrossing. The continuum is that of pure water at 25 °C at every temperature, which is a rough stand-in for a hot or concentrated bath, and its own entropy is counted in the energy. Bringing molecules together costs a gas's entropy here, so a barrier from the separate reactants probably grows too fast with temperature, by roughly 15 kJ/mol in 100 K, and these rates give no reliable activation energy."}, "known_errors": "These calculations missed their check against measurements, in every method. On 31 measured rates of molecules in water, ωB97M-V's barriers are 13 kJ/mol (17%) off on average, which is over a hundredfold in rate. It orders 49 of 53 clearly different pairs of molecules' rates rightly, but its differences are about as far off as the measured ones are large. Against 19 etch rates of Si, Ge and their compounds, each taken as one site's barrier, it's 27 kJ/mol (30%) off, and orders only 16 of 21 clear pairs rightly, so it doesn't predict selectivities. Its 22 activation energies are 30 kJ/mol (51%) too low on average. No molecule tested an oxidation, fluoride's attack on Si, or any bond of Si or Ge but Si–O, and nothing tested HfO₂, ZrO₂, a low-k film or any III–V compound but AlN. Water's own path also runs in such a bath, so a barrier above water's doesn't mean that this etchant slows the step. In our own tests, three new searches in place of the one, with an earlier and less thorough way of following them up, moved 102 barriers by 4 kJ/mol (6%) on average, 13 of them by over 10, and by at most 26. Converging and vibrating the structures again in a triple-zeta basis on every atom moved 21 smaller cases' barriers by 1.2 kJ/mol (1.4%) on average, and by at most 4. The forces leave out the grid's response. Adding it, on a finer grid, moved 34 structures' free energies by 0.3 kJ/mol on average (0.4% of a typical barrier), and by at most 3.", "separate_reactants": {"about": "The zero of every level is the cluster alone at 1 mol/L, and the etchant together with its waters at 1 mol/L, each in the continuum. That leaves out the coming together of C₄H₁₂N⁺ and OH⁻ from a dilute bath, whose free energy is +6 kJ/mol by ωB97M-V at 1 mol/L, from three waters round each.", "cluster": {"centre": "Si2", "centre's_charge": 2.04, "centre's_neighbours": [{"atoms": "Si2–C5", "group": "CH₂(Si), which leaves", "length_ang": 1.812, "bond_order": 0.83, "charge": -1.17}, {"atoms": "Si2–F1", "group": "F", "length_ang": 1.598, "bond_order": 0.65, "charge": -0.57, "hydrogen_bonds_accepted": 0, "angle_from_the_leaving_atom": 113}, {"atoms": "Si2–F3", "group": "F", "length_ang": 1.598, "bond_order": 0.65, "charge": -0.57, "hydrogen_bonds_accepted": 0, "angle_from_the_leaving_atom": 113}, {"atoms": "Si2–F4", "group": "F", "length_ang": 1.598, "bond_order": 0.66, "charge": -0.57, "hydrogen_bonds_accepted": 0, "angle_from_the_leaving_atom": 114}], "highest_filled_eV": -11.621, "lowest_empty_eV": 0.844}, "etchant_with_its_waters": {"molecules": "C₄H₁₂N⁺ + OH⁻ + 3 H₂O", "highest_filled_eV": -9.823}}, "mechanism": "associative: the centre takes a new group, and the bond breaks afterwards", "lowest_path_found": [{"point": "the reactants' complex", "molecules": "Si₂CH₅F₃ + C₄H₁₂N⁺ + OH⁻ + 3 H₂O", "free_energy_at_25_C_kJ_per_mol": {"ωB97M-V": 22.2, "PBE0-D3(BJ)": 24.7, "r²SCAN-D4": 22.0, "LC-ωPBE-D3(BJ)": 24.0, "ωB97M-V in C-PCM": 26.4}, "energy_without_thermal_terms_by_ωB97M-V_kJ_per_mol": -27.5, "centre": "Si2", "centre's_charge": 2.02, "centre's_neighbours": [{"atoms": "Si2–C5", "group": "CH₂(Si), which leaves", "length_ang": 1.811, "bond_order": 0.83, "charge": -1.16}, {"atoms": "Si2–F1", "group": "F", "length_ang": 1.597, "bond_order": 0.65, "charge": -0.57, "hydrogen_bonds_accepted": 0, "angle_from_the_leaving_atom": 115}, {"atoms": "Si2–F3", "group": "F", "length_ang": 1.603, "bond_order": 0.65, "charge": -0.57, "hydrogen_bonds_accepted": 0, "angle_from_the_leaving_atom": 112}, {"atoms": "Si2–F4", "group": "F", "length_ang": 1.598, "bond_order": 0.66, "charge": -0.56, "hydrogen_bonds_accepted": 0, "angle_from_the_leaving_atom": 115}]}, {"point": "held point 1", "what": "No lower saddle was found for this part, in which Si2–O14 forms and H37 moves from O14 to O7. In its place this is the structure relaxed with Si2–O14 held apart, from which DFT falls to the bonded side when it's let go.", "force_left_on_that_bond_eV_per_ang": 0.03, "free_energy_at_25_C_kJ_per_mol": {"ωB97M-V": 31.8, "PBE0-D3(BJ)": 33.7, "r²SCAN-D4": 32.3, "LC-ωPBE-D3(BJ)": 33.8, "ωB97M-V in C-PCM": 38.0}, "energy_without_thermal_terms_by_ωB97M-V_kJ_per_mol": -24.6, "centre": "Si2", "centre's_charge": 2.02, "centre's_neighbours": [{"atoms": "Si2–C5", "group": "CH₂(Si), which leaves", "length_ang": 1.812, "bond_order": 0.83, "charge": -1.16}, {"atoms": "Si2–F1", "group": "F", "length_ang": 1.597, "bond_order": 0.66, "charge": -0.57, "hydrogen_bonds_accepted": 0, "angle_from_the_leaving_atom": 115}, {"atoms": "Si2–F3", "group": "F", "length_ang": 1.602, "bond_order": 0.65, "charge": -0.58, "hydrogen_bonds_accepted": 0, "angle_from_the_leaving_atom": 111}, {"atoms": "Si2–F4", "group": "F", "length_ang": 1.599, "bond_order": 0.65, "charge": -0.57, "hydrogen_bonds_accepted": 0, "angle_from_the_leaving_atom": 115}, {"atoms": "Si2–O14", "group": "OH₂", "length_ang": 3.369, "bond_order": 0, "charge": -0.87, "hydrogen_bonds_accepted": 0, "angle_from_the_leaving_atom": 76}]}, {"point": "intermediate 1", "what": "an adduct", "molecules": "Si₂CH₆OF₃⁻ + C₄H₁₂N⁺ + 3 H₂O", "free_energy_at_25_C_kJ_per_mol": {"ωB97M-V": -63.1, "PBE0-D3(BJ)": -52.7, "r²SCAN-D4": -55.4, "LC-ωPBE-D3(BJ)": -59.0, "ωB97M-V in C-PCM": -69.1}, "energy_without_thermal_terms_by_ωB97M-V_kJ_per_mol": -135.3, "centre": "Si2", "centre's_charge": 1.9, "centre's_neighbours": [{"atoms": "Si2–C5", "group": "CH₂(Si), which leaves", "length_ang": 1.869, "bond_order": 0.74, "charge": -1.12}, {"atoms": "Si2–F1", "group": "F", "length_ang": 1.744, "bond_order": 0.45, "charge": -0.62, "hydrogen_bonds_accepted": 1, "angle_from_the_leaving_atom": 92}, {"atoms": "Si2–F3", "group": "F", "length_ang": 1.656, "bond_order": 0.58, "charge": -0.61, "hydrogen_bonds_accepted": 0, "angle_from_the_leaving_atom": 118}, {"atoms": "Si2–F4", "group": "F", "length_ang": 1.724, "bond_order": 0.49, "charge": -0.66, "hydrogen_bonds_accepted": 0, "angle_from_the_leaving_atom": 94}, {"atoms": "Si2–O15", "group": "OH", "length_ang": 1.683, "bond_order": 0.7, "charge": -0.87, "hydrogen_bonds_accepted": 1, "angle_from_the_leaving_atom": 124}]}, {"point": "saddle 1", "what": "Between the two ends of its descents, Si2–O14 forms, Si2–C5 breaks and H36 moves from O14 to C5.", "unstable_mode_per_cm": "1404i", "that_mode_mostly_changes": ["C5–H36", "O14–H36"], "free_energy_at_25_C_kJ_per_mol": {"ωB97M-V": 77.4, "PBE0-D3(BJ)": 82.1, "r²SCAN-D4": 68.8, "LC-ωPBE-D3(BJ)": 82.9, "ωB97M-V in C-PCM": 66.8}, "energy_without_thermal_terms_by_ωB97M-V_kJ_per_mol": 8.4, "centre": "Si2", "centre's_charge": 1.94, "centre's_neighbours": [{"atoms": "Si2–C5", "group": "CH₂(Si), which leaves", "length_ang": 2.267, "bond_order": 0.32, "charge": -1.1}, {"atoms": "Si2–F1", "group": "F", "length_ang": 1.679, "bond_order": 0.54, "charge": -0.63, "hydrogen_bonds_accepted": 0, "angle_from_the_leaving_atom": 88}, {"atoms": "Si2–F3", "group": "F", "length_ang": 1.693, "bond_order": 0.51, "charge": -0.64, "hydrogen_bonds_accepted": 0, "angle_from_the_leaving_atom": 88}, {"atoms": "Si2–F4", "group": "F", "length_ang": 1.688, "bond_order": 0.51, "charge": -0.65, "hydrogen_bonds_accepted": 0, "angle_from_the_leaving_atom": 88}, {"atoms": "Si2–O13", "group": "OH", "length_ang": 1.717, "bond_order": 0.62, "charge": -0.88, "hydrogen_bonds_accepted": 1, "angle_from_the_leaving_atom": 174}, {"atoms": "Si2–O14", "group": "OH₂", "length_ang": 1.86, "bond_order": 0.42, "charge": -0.81, "hydrogen_bonds_accepted": 0, "angle_from_the_leaving_atom": 76}], "other_changing_bonds": [{"atoms": "C5–H36", "length_ang": 1.481, "bond_order": 0.33}, {"atoms": "O14–H36", "length_ang": 1.163, "bond_order": 0.45}]}, {"point": "the products' complex", "molecules": "SiH₂O₂F₃⁻ + C₄H₁₂N⁺ + SiCH₆ + 2 H₂O", "free_energy_at_25_C_kJ_per_mol": {"ωB97M-V": -151.6, "PBE0-D3(BJ)": -136.1, "r²SCAN-D4": -144.7, "LC-ωPBE-D3(BJ)": -144.1, "ωB97M-V in C-PCM": -158.9}, "energy_without_thermal_terms_by_ωB97M-V_kJ_per_mol": -219.9, "centre": "Si2", "centre's_charge": 1.99, "centre's_neighbours": [{"atoms": "Si2–C5", "group": "CH₃(Si), which leaves", "length_ang": 4.141, "bond_order": 0, "charge": -0.88}, {"atoms": "Si2–F1", "group": "F", "length_ang": 1.712, "bond_order": 0.48, "charge": -0.62, "hydrogen_bonds_accepted": 1}, {"atoms": "Si2–F3", "group": "F", "length_ang": 1.715, "bond_order": 0.5, "charge": -0.66, "hydrogen_bonds_accepted": 0}, {"atoms": "Si2–F4", "group": "F", "length_ang": 1.643, "bond_order": 0.59, "charge": -0.61, "hydrogen_bonds_accepted": 0}, {"atoms": "Si2–O14", "group": "OH", "length_ang": 1.665, "bond_order": 0.71, "charge": -0.92, "hydrogen_bonds_accepted": 0}, {"atoms": "Si2–O15", "group": "OH", "length_ang": 1.671, "bond_order": 0.69, "charge": -0.88, "hydrogen_bonds_accepted": 1}]}], "barrier": {"at_25_C_kJ_per_mol": {"ωB97M-V": 140.5, "PBE0-D3(BJ)": 134.7, "r²SCAN-D4": 124.2, "LC-ωPBE-D3(BJ)": 141.8, "ωB97M-V in C-PCM": 135.8}, "range_over_the_methods_kJ_per_mol": 17.6, "that_range_as_percent_of_ωB97M-V's_barrier": 13, "by_ωB97M-V_it_runs": "from intermediate 1 to saddle 1", "its_parts_by_ωB97M-V_kJ_per_mol": {"energy_in_a_vacuum": 160.3, "the_continuum": -16.6, "zero_point_energy": -9.6, "thermal_enthalpy": -4.5, "minus_T_times_entropy": 10.9}, "the_same_rise_by_the_structures'_B3LYP-D4_kJ_per_mol": 153.9}, "rates": [{"celsius": 25, "barrier_by_ωB97M-V_kJ_per_mol": 140.5, "log10_of_the_rate_per_second_with_1_mol_per_L_of_etchant_with_its_parts_together": {"ωB97M-V": -11.8, "PBE0-D3(BJ)": -10.8, "r²SCAN-D4": -9.0, "LC-ωPBE-D3(BJ)": -12.1, "ωB97M-V in C-PCM": -11.0}}, {"celsius": 80, "barrier_by_ωB97M-V_kJ_per_mol": 142.1, "log10_of_the_rate_per_second_with_1_mol_per_L_of_etchant_with_its_parts_together": {"ωB97M-V": -8.2, "PBE0-D3(BJ)": -7.3, "r²SCAN-D4": -5.7, "LC-ωPBE-D3(BJ)": -8.3, "ωB97M-V in C-PCM": -7.5}}], "net_reaction": {"about": "That bond's reaction with the neutral reagent, between separate molecules in the continuum with no explicit water, each at 1 mol/L but for water, which is pure. Against eight measured equilibria, ωB97M-V's net reactions are 28 kJ/mol (109%) too favourable for the four in which HF replaces a borate's OH, and 6 (47%) off on average for the rest.", "smiles": "F[Si](F)(F)C[SiH3] + O >> C[SiH3] + O[Si](F)(F)F", "free_energy_at_25_C_kJ_per_mol": {"ωB97M-V": -81.6, "PBE0-D3(BJ)": -76.3, "r²SCAN-D4": -86.6, "LC-ωPBE-D3(BJ)": -75.0, "CCSD(T)": -84.2, "ωB97M-V in C-PCM": -88.9}, "energy_without_thermal_terms_by_ωB97M-V_kJ_per_mol": -67.6}, "other_saddles_or_held_points": {"about": "These are the structures' own B3LYP-D4 energies, with no thermal terms, above the reactants' complex. None is on the paths above.", "list": [{"between": ["intermediate 1", "an adduct"], "is_a_saddle": true, "energy_kJ_per_mol": -53.0, "changing_bonds_ang": ["Si–O 2.68"]}]}, "starts_in_the_search": 7784, "series": ["Si–CH₂SiH₃, with OH or F on the centre, in which what changes is the number of F groups on the centre", "SiF₃ bound to a bridging C, in which what changes is the group that leaves", "SiF–CH₂SiH₃, with F or CH₂SiH₃ on the centre, in which what changes is the number of CH₂SiH₃ groups on the centre", "SiF₃ bound to SiH₃ through a bridge, in which what changes is the bridge", "SiF₃–CH₂SiH₃ with each etchant"], "structures_ang": {"the separate cluster": ["F 0.192 -0.428 2.384", "Si 0.651 -1.024 0.973", "F -0.305 -2.278 0.713", "F 2.100 -1.648 1.229", "C 0.609 0.200 -0.362", "Si -1.062 0.958 -0.806", "H 1.299 1.018 -0.084", "H 1.024 -0.279 -1.268", "H -1.998 -0.102 -1.254", "H -1.639 1.645 0.375", "H -0.871 1.939 -1.900"], "the reactants' complex": ["F -3.502 0.191 -2.358", "Si -3.618 -0.150 -0.802", "F -5.105 0.298 -0.406", "F -3.652 -1.744 -0.696", "C -2.378 0.655 0.244", "Si -2.245 2.533 0.168", "O 1.790 -2.217 -2.494", "C 2.556 -1.205 1.282", "N 1.947 0.162 1.369", "C 0.718 0.108 2.227", "C 1.575 0.629 -0.006", "C 2.935 1.114 1.971", "O -0.796 -2.771 0.186", "O -0.663 -1.424 -2.044", "O -0.199 0.951 -3.021", "H -1.397 0.230 -0.019", "H -2.589 0.366 1.289", "H -1.894 2.961 -1.210", "H -1.185 2.982 1.101", "H -3.533 3.162 0.551", "H -0.422 0.041 -2.625", "H 1.818 -1.886 0.843", "H 2.825 -1.530 2.294", "H 3.448 -1.148 0.647", "H 1.008 -0.235 3.227", "H 0.285 1.113 2.277", "H 0.008 -0.590 1.772", "H 0.863 -0.081 -0.437", "H 1.122 1.623 0.074", "H 2.484 0.671 -0.617", "H 2.473 2.107 2.022", "H 3.193 0.759 2.976", "H 3.827 1.140 1.333", "H -1.729 -2.775 0.441", "H -0.771 -2.236 -0.679", "H 0.832 -1.908 -2.347", "H -1.264 -1.864 -2.661", "H 2.173 -1.560 -3.093", "H -0.940 1.523 -2.776"], "held point 1": ["F 2.349 -1.470 -1.457", "Si 3.016 -0.451 -0.424", "F 3.547 -1.379 0.769", "F 4.352 0.076 -1.129", "C 1.911 0.848 0.189", "Si 2.665 2.526 0.592", "O -0.163 2.008 -2.388", "C -2.843 -1.086 0.536", "N -1.655 -1.630 1.271", "C -1.131 -0.587 2.212", "C -0.585 -1.999 0.288", "C -2.061 -2.847 2.048", "O -1.369 2.494 -0.120", "O 2.253 1.367 -3.156", "O -1.128 -0.359 -2.941", "H 1.118 1.014 -0.558", "H 1.426 0.459 1.100", "H 3.222 3.146 -0.635", "H 1.607 3.406 1.146", "H 3.751 2.382 1.593", "H -0.528 2.630 -3.033", "H -3.212 -1.859 -0.149", "H -2.528 -0.197 -0.022", "H -3.616 -0.824 1.269", "H -0.856 0.299 1.629", "H -1.921 -0.341 2.932", "H -0.253 -0.992 2.728", "H 0.282 -2.378 0.842", "H -0.318 -1.104 -0.282", "H -0.979 -2.771 -0.382", "H -2.442 -3.597 1.345", "H -2.841 -2.560 2.762", "H -1.180 -3.231 2.577", "H -0.876 2.324 -0.994", "H -0.754 3.009 0.421", "H 2.847 2.061 -2.838", "H 1.328 1.653 -2.849", "H -0.771 0.567 -2.718", "H -1.663 -0.609 -2.174"], "intermediate 1": ["F 0.999 -0.456 0.773", "Si 1.014 -0.505 2.516", "F 2.312 -1.525 2.400", "F 1.204 -0.527 4.230", "C -0.699 -1.250 2.571", "Si -0.751 -3.099 2.309", "O 3.468 1.761 -1.365", "C -1.487 -0.995 -1.394", "N -1.434 0.472 -1.705", "C -0.066 0.824 -2.208", "C -2.454 0.800 -2.752", "C -1.724 1.257 -0.460", "O 1.577 2.872 0.384", "O 2.980 -0.998 -0.970", "O 1.308 1.152 2.483", "H -1.322 -0.801 1.781", "H -1.178 -1.042 3.541", "H 0.004 -3.818 3.370", "H -0.161 -3.480 0.998", "H -2.150 -3.606 2.334", "H 2.804 2.154 -0.755", "H -0.729 -1.213 -0.635", "H -2.489 -1.235 -1.018", "H -1.281 -1.551 -2.316", "H -0.042 1.898 -2.428", "H 0.130 0.243 -3.116", "H 0.661 0.578 -1.429", "H -2.226 0.221 -3.654", "H -3.446 0.534 -2.367", "H -2.402 1.875 -2.964", "H -0.969 1.001 0.290", "H -1.676 2.325 -0.704", "H -2.725 0.989 -0.104", "H 1.455 2.233 1.130", "H 0.720 2.889 -0.068", "H 3.708 -1.441 -0.510", "H 2.285 -0.877 -0.286", "H 3.348 0.792 -1.258", "H 1.436 1.548 3.357"], "saddle 1": ["F -0.614 3.816 0.961", "Si -0.298 2.168 0.988", "F -1.413 1.898 -0.257", "F 0.722 2.346 2.322", "C -2.016 1.953 2.451", "Si -3.001 0.695 3.415", "O 1.854 -0.762 2.420", "C -0.852 -2.203 -1.576", "N 0.259 -1.488 -2.286", "C -0.254 -0.190 -2.834", "C 1.374 -1.217 -1.320", "C 0.766 -2.339 -3.409", "O 1.055 2.152 -0.069", "O -0.368 0.337 1.312", "O 3.277 0.869 0.758", "H -1.645 2.664 3.205", "H -2.765 2.462 1.823", "H -2.136 -0.075 4.353", "H -4.084 1.313 4.232", "H -3.651 -0.294 2.508", "H 2.047 -0.511 3.335", "H -1.657 -2.394 -2.295", "H -1.209 -1.566 -0.760", "H -0.460 -3.147 -1.181", "H -0.636 0.414 -2.004", "H 0.574 0.327 -3.334", "H -1.056 -0.409 -3.549", "H 0.984 -0.602 -0.504", "H 1.742 -2.176 -0.935", "H 2.173 -0.687 -1.851", "H 1.576 -1.801 -3.915", "H 1.136 -3.283 -2.991", "H -0.060 -2.527 -4.105", "H 0.825 1.943 -0.984", "H 2.481 1.353 0.405", "H -1.185 0.820 1.984", "H 0.399 -0.037 1.823", "H 3.642 0.394 -0.002", "H 2.471 -0.218 1.866"], "the products' complex": ["F -2.399 -0.707 1.075", "Si -2.108 0.882 1.643", "F -1.860 2.478 2.218", "F -3.682 0.977 2.103", "C 1.755 2.373 1.632", "Si 1.553 3.537 0.186", "O -3.705 -1.941 -0.983", "C 2.275 -2.378 -1.463", "N 1.234 -1.609 -0.709", "C 1.625 -1.524 0.736", "C 1.123 -0.227 -1.277", "C -0.089 -2.306 -0.826", "O -2.485 0.232 -2.364", "O -1.005 0.258 2.724", "O -1.727 1.341 0.082", "H 1.203 2.743 2.509", "H 2.819 2.277 1.905", "H 2.080 4.891 0.507", "H 0.121 3.693 -0.187", "H 2.279 3.038 -1.013", "H -3.324 -1.523 -0.183", "H 1.973 -2.433 -2.516", "H 3.233 -1.854 -1.368", "H 2.345 -3.384 -1.033", "H 0.854 -0.960 1.272", "H 2.590 -1.009 0.806", "H 1.704 -2.542 1.135", "H 0.843 -0.308 -2.334", "H 0.351 0.317 -0.721", "H 2.094 0.271 -1.175", "H -0.830 -1.741 -0.251", "H 0.018 -3.320 -0.424", "H -0.370 -2.342 -1.885", "H -4.664 -1.866 -0.873", "H -2.967 -0.562 -2.051", "H -0.566 0.935 3.258", "H -1.473 2.272 -0.005", "H 1.372 1.374 1.378", "H -2.190 0.651 -1.526"]}, "run_times": ["search by a learned potential (OrbMol-v2) plus a model of solvation (39 atoms): 806 s on 32 vCPUs (AMD EPYC).", "convergence of saddles, with the descents to their ends, by B3LYP-D4 in C-PCM water, in PySCF, 4 runs (39 atoms): 1,869 to 3,086 s each on 16 vCPUs (AMD EPYC, Intel Xeon).", "relaxation of the lowest candidates by B3LYP-D4 in C-PCM water, in PySCF, 3 runs (39 atoms): 934 to 1,273 s each on 16 vCPUs (AMD EPYC, Intel Xeon).", "vibrations by B3LYP-D4 in C-PCM water, in PySCF, 5 runs (39 atoms): 1,165 to 1,905 s each on 32 vCPUs (AMD EPYC, Intel Xeon).", "search by a learned potential (OrbMol-v2) plus a model of solvation, 2 runs (11 to 28 atoms): 21 to 2,044 s each on 16 vCPUs (AMD EPYC).", "relaxation of the lowest candidates by B3LYP-D4 in C-PCM water, in PySCF, 4 runs (3 to 11 atoms): 16 to 25 s each on 4 vCPUs (AMD EPYC, Intel Xeon).", "vibrations by B3LYP-D4 in C-PCM water, in PySCF, 4 runs (3 to 11 atoms): 7 to 190 s each on 4 vCPUs (AMD EPYC, Intel Xeon).", "relaxation of the lowest candidates by B3LYP-D4 in C-PCM water, in PySCF (28 atoms): 419 s on 8 vCPUs (AMD EPYC).", "vibrations by B3LYP-D4 in C-PCM water, in PySCF (28 atoms): 659 s on 16 vCPUs (AMD EPYC).", "search by a learned potential (OrbMol-v2) plus a model of solvation, 3 runs (3 to 8 atoms): 10 to 93 s each on 4 vCPUs (AMD EPYC, Intel Xeon).", "def2-TZVPD single points in PySCF, in four functionals in SMD water, and in ωB97M-V also in C-PCM and a vacuum, 5 runs (39 atoms): 1,286 to 1,810 s each on 8 vCPUs (AMD EPYC, Intel Xeon).", "def2-TZVPD single points in PySCF, in four functionals in SMD water, and in ωB97M-V also in C-PCM and a vacuum, 5 runs (3 to 28 atoms): 18 to 758 s each on 4 vCPUs (AMD EPYC)."]}